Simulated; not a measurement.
{"formula": "Rb2TcBr5Cl", "space_group": "I4mm", "property": "effective masses", "method": {"name": "r²SCAN+rVV10 without spin–orbit coupling or phonons, as the bare bands' conductivity masses, averaged over each edge's carriers at 300 K", "program": "The DFT code and BoltzTraP2 26.3.1", "known_error": "We have no test on magnets, whose masses depend strongly on the functional."}, "notes": ["A carrier's mass is the harmonic mean over directions.", "The distance to the next band is the least at one k-point, among the states within 0.1 eV of the edge.", "The masses are averaged over magnetic domains.", "The moments are held in their order, which a real crystal may have lost at 300 K. Another order, even of nearly the same energy, can halve or double a heavy mass.", "The remaining notes are on the crystal's structure and ground state.", "Without a U, the gap in r²SCAN+rVV10 of a compound with moments on an open d shell can be several times too narrow.", "r²SCAN+rVV10 can choose the wrong magnetic order, or give one to a crystal that really has none."], "structure": {"cell": {"a": 7.319, "c": 10.292}, "sites": [["Rb", "4b", 0, 0.5, 0], ["Tc", "2a", 0, 0, 0.2486], ["Br", "2a", 0, 0, 0.4925], ["Br", "8c", 0.2434, 0.2434, 0.25], ["Cl", "2a", 0, 0, 0.0186]], "relaxed_in": "r²SCAN+rVV10", "starting_structure": "a calculated one from the Alexandria database"}, "values": {"electron_mass_mₑ": 2.0, "electron_masses_by_direction_mₑ": {"in the ab plane": 2.6, "along c": 1.4}, "electron_density_of_states_mass_mₑ": 2.9, "effective_density_of_conduction_states_at_300_K_per_cm3": 1.2e+20, "distance_to_the_next_conduction_band_of_its_spin_eV": 0.09, "hole_mass_mₑ": 1.9, "hole_masses_by_direction_mₑ": {"in the ab plane": 1.5, "along c": 3.5}, "hole_density_of_states_mass_mₑ": 4.6, "effective_density_of_valence_states_at_300_K_per_cm3": 2.4e+20, "distance_to_the_next_valence_band_of_its_spin_eV": 0.0}, "ground_state": {"method": "r²SCAN+rVV10", "program": "dft", "energy_above_hull_meV_per_atom": 3, "magnetic_order": "antiferromagnetic"}, "notes_on_the_results": {"notes": ["The magnetic cell is twice as large as the crystal's primitive cell. That folds the bands, so the next band can be the same one, brought from another wavevector."]}, "run_times": {"this_property": ["r²SCAN+rVV10 single point with band energies, 5 runs (18 atoms, 72 k-points, spin-polarised): from 25 s (bands at 26 k-points) to 2.4 min (bands at 320 k-points) on 16 vCPUs (AMD EPYC), summing to 8.6 min.", "BoltzTraP2, band interpolation and Boltzmann transport (18 atoms, 22 bands, 410 irreducible k-points): 6 s on 4 vCPUs (AMD EPYC).", "Together these used 2.3 vCPU-hours."]}}